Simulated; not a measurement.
{"material": "amorphous SiO₂/largely crystalline HfO₂ with an oxide layer of 75% Ti and 25% V", "family": "dipole layers between amorphous silica and largely crystalline hafnia", "design": {"dopant": "V", "codopant": "Ti", "share": 75}, "added_cations_1e14_per_cm2": {"Ti": 5.44, "V": 1.81}, "method": "Learned potentials made this structure. NEP89 quenched the two films, and PET-MAD relaxed them, and then, with every mass set to 25 u, melted the middle of the stack at 5000 K, held it at 3200 K for 4.5 ps, cooled it to 1400 K in 9 ps and then to 100 K, and relaxed it. r²SCAN at 500 eV (PAW, Γ point, dipole correction) then relaxed it for up to 12 steps, towards 0.12 eV/Å. Atoms tagged 0 stayed where the potentials put them, and those tagged 2 moved as one body. The undoped stacks' and crystalline oxides' values were calculated beforehand in the DFT code, with the same PAW files. A threshold shift is the vacuum step of a blank, which is the same stack with a layer of HfO₂, less this stack's.", "check_against_measurements": "This method missed its check: for six elements, differences between mean shifts were 0.32 V off, where 0.25 was allowed and predicting no change gives 0.44. That supports a large change's direction, and not its size. The other quantities are unchecked. Measured with Ti alone, in other stacks: about +0.25 V for 1 nm of its oxide (Maeng et al., Applied Physics Letters 96, 082905, 2010). No measured shift was compared for V.", "limits": "There is no silicon channel, gate metal or fixed charge, and the layer was put at the interface by hand. The potentials have no explicit long-range electrostatics. PET-MAD's energies favour large dipoles more than r²SCAN's do, so it probably exaggerates differences between layers. The slab's free faces can set its gap. The melt's height is fixed by an assumed volume for each oxide, which the added thickness mostly repeats.", "note": "This is one small glass. Its step scatters from glass to glass by 0.6 to 1.2 V, depending on the layer, so only the mean of many is a prediction. A state's shares are as the DFT code divides it among the atoms, and another division would give other shares.", "zero_of_the_shifts": "The blank only adds HfO₂ to HfO₂, which should shift nothing, yet its vacuum step lies 0.26 ± 0.05 V from that of the stack with no layer, for an unknown cause. So the zero of these shifts is unsure by about that much, and those from the blank were mostly more negative than the measured ones. This layer's mean shift is negative from the blank and positive from the stack with no layer, so the calculation doesn't show which way it moves a threshold.", "threshold_shift_of_all_cells_V": {"mean": -0.18, "standard_error": 0.066, "cells": 126, "mean_from_the_stack_with_no_layer": 0.095}, "r2SCAN": {"vacuum_step_hafnia_less_silica_eV": -1.796, "slab_gap_eV": 2.944, "highest_filled_state_shares": {"O": 0.96, "Si": 0.0, "Hf": 0.02, "Ti": 0.01, "V": 0.01}, "lowest_empty_state_shares": {"O": 0.27, "Si": 0.0, "Hf": 0.03, "Ti": 0.14, "V": 0.56}, "threshold_shift_V": 0.414, "largest_force_left_eV_per_angstrom": 0.067, "dopants": {"Ti": {"effective_coordination_number": 4.45, "oxygen_bond_angstrom": 1.892, "share_of_its_oxygens_on_Si": 0.2, "share_of_its_oxygens_on_Hf": 0.35}, "V": {"effective_coordination_number": 3.76, "oxygen_bond_angstrom": 1.719, "share_of_its_oxygens_on_Si": 0.0, "share_of_its_oxygens_on_Hf": 0.62}}, "Si_O_Si_bridges": 46, "oxygens_on_one_Si": 4, "O_O_bonds": 0}, "structure_from_the_learned_potentials": {"cell_angstrom": [10.5, 10.5, 29.0], "elements": "O O O O O O O O Si O Si O O O Si O Si O O Si O Si O O Si Si Si O O O Si O O O Si O Si O O O Si O O O O O O O O Si Si Si Si O Si O O O O Si O O Si O Si O Si O O O Si Si Hf O O Hf Hf O O O O Hf O O O O O Hf O Hf O O O O Hf O O Hf O Hf O Hf O O O O O O Hf O O O O Hf Hf Hf O Hf O O Hf O O O Hf O Hf O O O Hf Hf O O Hf O Hf O O O Hf O Hf O O O O O Ti Ti O O O O O Ti Ti Ti O O V O O O Ti V O O O", "tags": "0010101011011011001010000001111001010101011010001010001011110011101010112121222212122121111211212112121222112222121121221121221221221121111212111111111111111111111111111", "positions_angstrom": [[5.346, 7.885, 5.43], [6.791, 5.822, 5.831], [5.922, 0.208, 9.88], [0.037, 2.566, 6.646], [6.112, 6.24, 11.78], [3.437, 4.273, 8.065], [7.576, 8.259, 12.476], [1.665, 0.792, 5.678], [3.72, 8.984, 11.116], [7.549, 2.052, 10.396], [1.586, 2.216, 6.44], [7.269, 4.858, 9.846], [0.192, 8.967, 10.647], [2.336, 8.826, 7.176], [7.442, 0.671, 9.489], [1.96, 3.245, 10.163], [7.77, 0.373, 6.279], [4.191, 5.452, 5.806], [6.975, 3.8, 12.288], [1.474, 7.513, 7.653], [5.346, 1.806, 11.86], [8.383, 5.905, 6.1], [7.542, 0.557, 7.874], [5.347, 9.317, 7.626], [9.937, 8.491, 5.89], [5.214, 8.133, 8.741], [2.143, 9.734, 5.815], [8.703, 5.723, 11.82], [1.538, 2.385, 12.836], [5.013, 8.64, 12.019], [10.034, 10.402, 10.959], [5.153, 6.782, 7.826], [8.458, 3.424, 7.965], [10.336, 3.687, 11.644], [2.932, 2.97, 8.88], [3.909, 8.393, 9.619], [5.375, 6.476, 6.229], [7.854, 1.094, 16.293], [8.534, 5.994, 7.725], [2.415, 8.232, 11.661], [9.028, 3.075, 6.467], [7.618, 1.355, 13.043], [9.923, 5.053, 9.575], [8.937, 9.77, 5.98], [0.697, 6.344, 11.459], [9.098, 7.178, 5.353], [3.725, 9.862, 5.374], [1.899, 6.135, 6.873], [8.659, 10.306, 10.103], [8.52, 4.809, 8.836], [6.335, 7.838, 11.517], [2.922, 4.879, 6.634], [5.168, 9.394, 5.998], [10.449, 7.977, 7.344], [8.945, 0.718, 13.718], [0.84, 8.941, 5.111], [6.428, 8.007, 9.868], [0.422, 1.222, 10.583], [9.843, 0.094, 12.546], [0.994, 2.576, 11.314], [6.382, 10.398, 5.565], [2.355, 1.893, 7.826], [1.189, 7.707, 10.738], [4.243, 2.238, 9.508], [6.904, 2.243, 11.902], [8.192, 1.866, 5.771], [4.723, 1.107, 10.544], [2.261, 3.598, 5.842], [1.582, 7.262, 9.234], [8.988, 4.465, 5.616], [10.095, 5.21, 11.177], [7.231, 5.142, 11.449], [3.899, 2.394, 23.464], [6.759, 4.247, 20.199], [2.61, 4.147, 23.834], [5.39, 7.557, 18.403], [1.234, 4.146, 22.364], [0.111, 9.396, 22.067], [7.891, 5.889, 21.873], [7.886, 9.391, 21.873], [4.949, 7.602, 16.363], [3.896, 9.394, 23.464], [0.039, 3.63, 16.273], [5.364, 5.895, 22.066], [5.05, 7.644, 23.885], [9.421, 2.315, 18.079], [2.637, 9.394, 21.881], [0.466, 7.507, 18.264], [1.436, 5.691, 18.334], [0.219, 4.1, 18.42], [7.864, 4.179, 16.276], [7.855, 7.643, 23.825], [3.941, 0.713, 19.897], [1.186, 9.408, 18.706], [1.233, 7.647, 22.366], [2.541, 7.803, 17.647], [2.605, 0.644, 23.836], [2.914, 9.233, 19.765], [9.316, 7.729, 19.618], [3.901, 5.894, 23.462], [9.25, 0.612, 19.923], [6.485, 4.146, 22.359], [1.442, 0.849, 20.246], [10.296, 7.647, 23.889], [5.052, 4.145, 23.886], [2.607, 7.647, 23.837], [0.884, 4.942, 14.058], [1.601, 2.461, 18.225], [9.144, 9.394, 23.457], [2.641, 5.898, 21.88], [0.114, 2.396, 22.068], [5.36, 9.396, 22.069], [2.536, 2.779, 15.398], [9.146, 2.395, 23.457], [2.869, 2.465, 19.856], [8.105, 9.42, 19.71], [5.047, 0.645, 23.888], [0.333, 0.686, 18.544], [7.854, 0.647, 23.822], [10.294, 0.645, 23.886], [8.082, 2.354, 19.76], [4.331, 5.776, 18.254], [7.857, 4.148, 23.834], [6.788, 7.683, 20.096], [6.477, 0.646, 22.356], [7.888, 2.403, 21.874], [5.316, 0.718, 18.419], [0.117, 5.897, 22.073], [10.299, 4.144, 23.888], [4.138, 0.729, 16.584], [1.231, 0.646, 22.364], [9.146, 5.893, 23.46], [9.448, 9.685, 17.734], [6.887, 5.952, 18.079], [6.48, 7.646, 22.356], [4.083, 4.13, 20.144], [2.877, 5.865, 19.778], [1.535, 7.499, 20.216], [7.893, 7.919, 16.03], [2.639, 2.392, 21.882], [8.167, 5.944, 19.702], [5.362, 2.396, 22.068], [5.455, 4.154, 18.645], [9.251, 4.116, 19.875], [1.47, 4.076, 20.224], [10.289, 7.746, 13.656], [6.87, 9.582, 18.006], [8.625, 9.866, 14.615], [8.111, 9.807, 16.538], [8.56, 7.866, 14.01], [6.629, 2.423, 18.365], [2.27, 8.168, 14.877], [3.534, 0.095, 10.989], [4.467, 9.366, 18.457], [1.448, 0.649, 16.657], [8.863, 2.71, 16.228], [0.99, 6.778, 14.73], [8.376, 6.075, 16.351], [4.107, 2.61, 18.108], [9.69, 1.977, 14.515], [3.243, 7.412, 16.12], [6.702, 0.59, 20.177], [9.436, 5.778, 18.013], [2.66, 5.902, 15.746], [0.937, 3.235, 14.439], [2.758, 1.712, 16.708], [4.073, 7.532, 20.042], [8.457, 6.075, 14.57], [0.01, 7.036, 16.239]]}, "structure_after_r2SCAN": {"cell_angstrom": [10.5, 10.5, 29.0], "elements": "O O O O O O O O Si O Si O O O Si O Si O O Si O Si O O Si Si Si O O O Si O O O Si O Si O O O Si O O O O O O O O Si Si Si Si O Si O O O O Si O O Si O Si O Si O O O Si Si Hf O O Hf Hf O O O O Hf O O O O O Hf O Hf O O O O Hf O O Hf O Hf O Hf O O O O O O Hf O O O O Hf Hf Hf O Hf O O Hf O O O Hf O Hf O O O Hf Hf O O Hf O Hf O O O Hf O Hf O O O O O Ti Ti O O O O O Ti Ti Ti O O V O O O Ti V O O O", "tags": "0010101011011011001010000001111001010101011010001010001011110011101010112121222212122121111211212112121222112222121121221121221221221121111212111111111111111111111111111", "positions_angstrom": [[5.346, 7.885, 5.43], [6.791, 5.822, 5.831], [5.914, 0.199, 9.887], [0.037, 2.566, 6.646], [6.138, 6.222, 11.794], [3.437, 4.273, 8.065], [7.582, 8.277, 12.403], [1.665, 0.792, 5.678], [3.709, 8.98, 11.112], [7.552, 2.044, 10.368], [1.586, 2.216, 6.44], [7.276, 4.849, 9.853], [0.179, 8.907, 10.586], [2.336, 8.826, 7.176], [7.431, 0.657, 9.481], [1.942, 3.244, 10.141], [7.77, 0.373, 6.279], [4.191, 5.452, 5.806], [7.026, 3.778, 12.294], [1.474, 7.513, 7.653], [5.341, 1.833, 11.841], [8.383, 5.905, 6.1], [7.542, 0.557, 7.874], [5.347, 9.317, 7.626], [9.937, 8.491, 5.89], [5.214, 8.133, 8.741], [2.143, 9.734, 5.815], [8.739, 5.71, 11.796], [1.51, 2.304, 12.75], [5.002, 8.604, 12.005], [10.041, 10.353, 10.877], [5.153, 6.782, 7.826], [8.458, 3.424, 7.965], [10.297, 3.621, 11.59], [2.932, 2.97, 8.88], [3.909, 8.404, 9.613], [5.375, 6.476, 6.229], [7.761, 1.071, 16.118], [8.534, 5.994, 7.725], [2.406, 8.217, 11.647], [9.028, 3.075, 6.467], [7.606, 1.282, 12.968], [9.938, 5.036, 9.551], [8.937, 9.77, 5.98], [0.745, 6.28, 11.43], [9.098, 7.178, 5.353], [3.725, 9.862, 5.374], [1.899, 6.135, 6.873], [8.638, 10.268, 10.078], [8.52, 4.809, 8.836], [6.325, 7.817, 11.492], [2.922, 4.879, 6.634], [5.168, 9.394, 5.998], [10.449, 7.977, 7.344], [8.952, 0.669, 13.61], [0.84, 8.941, 5.111], [6.427, 7.989, 9.855], [0.417, 1.176, 10.474], [9.882, 0.066, 12.463], [0.964, 2.521, 11.236], [6.382, 10.398, 5.565], [2.355, 1.893, 7.826], [1.197, 7.667, 10.718], [4.234, 2.231, 9.508], [6.906, 2.233, 11.869], [8.192, 1.866, 5.771], [4.715, 1.103, 10.543], [2.261, 3.598, 5.842], [1.611, 7.231, 9.222], [8.988, 4.465, 5.616], [10.119, 5.166, 11.15], [7.261, 5.127, 11.455], [3.826, 2.37, 23.261], [6.679, 4.242, 19.992], [2.536, 4.123, 23.631], [5.32, 7.555, 18.222], [1.16, 4.122, 22.161], [0.038, 9.372, 21.865], [7.818, 5.865, 21.67], [7.812, 9.367, 21.67], [4.894, 7.588, 16.175], [3.822, 9.37, 23.262], [-0.054, 3.614, 16.114], [5.291, 5.871, 21.863], [4.976, 7.62, 23.682], [9.348, 2.282, 17.901], [2.564, 9.37, 21.678], [0.402, 7.479, 18.068], [1.369, 5.662, 18.144], [0.145, 4.079, 18.228], [7.768, 4.14, 16.154], [7.782, 7.619, 23.623], [3.866, 0.695, 19.688], [1.106, 9.381, 18.502], [1.159, 7.623, 22.163], [2.484, 7.769, 17.464], [2.531, 0.62, 23.633], [2.837, 9.213, 19.56], [9.24, 7.709, 19.416], [3.828, 5.87, 23.259], [9.181, 0.587, 19.742], [6.411, 4.122, 22.156], [1.364, 0.831, 20.04], [10.223, 7.623, 23.686], [4.978, 4.121, 23.684], [2.534, 7.623, 23.634], [0.814, 4.892, 13.906], [1.528, 2.435, 18.018], [9.071, 9.37, 23.254], [2.568, 5.874, 21.678], [0.04, 2.372, 21.865], [5.287, 9.372, 21.866], [2.494, 2.792, 15.246], [9.072, 2.371, 23.255], [2.789, 2.445, 19.652], [8.04, 9.4, 19.526], [4.974, 0.621, 23.686], [0.264, 0.661, 18.339], [7.781, 0.623, 23.619], [10.221, 0.621, 23.683], [8.011, 2.323, 19.564], [4.269, 5.763, 18.068], [7.784, 4.124, 23.632], [6.712, 7.654, 19.912], [6.404, 0.622, 22.154], [7.814, 2.379, 21.671], [5.246, 0.686, 18.22], [0.043, 5.873, 21.87], [10.225, 4.12, 23.685], [4.124, 0.736, 16.374], [1.157, 0.622, 22.161], [9.072, 5.869, 23.257], [9.349, 9.691, 17.556], [6.828, 5.956, 17.869], [6.406, 7.622, 22.153], [4.014, 4.101, 19.942], [2.815, 5.844, 19.581], [1.463, 7.474, 20.014], [7.849, 7.885, 15.884], [2.566, 2.368, 21.679], [8.091, 5.924, 19.51], [5.288, 2.372, 21.865], [5.38, 4.128, 18.443], [9.171, 4.09, 19.676], [1.395, 4.049, 20.025], [10.275, 7.717, 13.488], [6.782, 9.534, 17.839], [8.653, 9.823, 14.51], [8.014, 9.784, 16.371], [8.568, 7.836, 13.907], [6.551, 2.393, 18.186], [2.235, 8.117, 14.705], [3.535, 0.091, 11.008], [4.374, 9.35, 18.243], [1.427, 0.615, 16.473], [8.774, 2.685, 16.065], [0.954, 6.722, 14.557], [8.277, 6.038, 16.207], [4.024, 2.591, 17.905], [9.676, 1.928, 14.406], [3.195, 7.355, 15.946], [6.629, 0.559, 19.982], [9.374, 5.762, 17.833], [2.596, 5.845, 15.582], [0.887, 3.186, 14.303], [2.727, 1.695, 16.523], [3.999, 7.521, 19.849], [8.4, 6.032, 14.431], [-0.036, 7.018, 16.051]]}, "run_times": ["melt and quench of 2 cells with the learned potential PET-MAD, 64 runs (169 atoms): 1,965 to 6,290 s each on 4 vCPUs (AMD EPYC, Intel Xeon).", "r²SCAN relaxation, 128 runs (169 atoms): 113 to 1,026 s each on 16 vCPUs (AMD EPYC, Intel Xeon).", "HSE06 single point, 4 runs (169 atoms): 698 to 1,092 s each on 16 vCPUs (AMD EPYC, Intel Xeon)."]}